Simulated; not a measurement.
{"formula": "IrS2", "space_group": "Pnma", "property": "the gap in a hybrid whose exact exchange follows the crystal's screening at every distance", "method": {"name": "a range-separated dielectric-dependent hybrid, starting from the crystal as relaxed in r²SCAN", "program": "dft", "run_in": "DD-RSH-CAM with spin–orbit coupling", "in_general": "DD-RSH-CAM (Chen et al., 2018, Phys. Rev. Materials 2, 073803) has full exact exchange at short range, and at long range a share 1/ε∞, by r²SCAN. Elements beyond Ni bring spin–orbit coupling, except beside some lanthanides. Zero-point motion is omitted. On 37 semiconductors without O or Cu, at measured cells, its mean error was 0.16 eV, and plain HSE06's 0.22. Many oxides' gaps are 0.5 to 1 eV too wide. The DFT code gives the permittivity, the screening and the levels. Our own scripts fit the range, and find the band edges, taking levels between the k-mesh's points from a like hybrid of shorter range.", "caveats": ["Where a band edge is made of d levels whose shell isn't full, DD-RSH-CAM's gap can be far too wide: by 1 to 3 eV in the monoxides from MnO to NiO (Liu et al., 2020, J. Phys.: Condens. Matter 32, 015502). In our tests it is 0.7 eV too wide in TiO₂, whose shell is empty, and in LiCoO₂, whose cobalt has no moment, it is 6.5 eV where HSE06 gives 4.2."]}, "notes": ["The DFT code calculated the crystal as relaxed in r²SCAN, with no atom moved, and made its orbitals self-consistent in the dielectric-dependent hybrid DD-RSH-CAM. Here its share of exact exchange falls from 100% at short range to 6.8% at long range, and the rest is PBE's. The share is half way down when two electrons are 0.34 Å apart.", "Where a band edge is made of d levels whose shell isn't full, DD-RSH-CAM's gap can be far too wide: by 1 to 3 eV in the monoxides from MnO to NiO (Liu et al., 2020, J. Phys.: Condens. Matter 32, 015502). In our tests it is 0.7 eV too wide in TiO₂, whose shell is empty, and in LiCoO₂, whose cobalt has no moment, it is 6.5 eV where HSE06 gives 4.2."], "values": {"band_gap_by_DD-RSH-CAM_in_eV": 0.96, "excess_of_the_least_direct_gap_over_the_band_gap_by_DD-RSH-CAM_in_eV": 0.05, "electronic_permittivity_by_r²SCAN": 14.8, "inverse_range_of_the_screening_in_Å⁻¹": 1.4}, "structure": {"cell": {"a": 19.947, "b": 3.58, "c": 5.655}, "sites": [["Ir", "4c", 0.0773, 0.25, 0.0733], ["Ir", "4c", 0.3039, 0.25, 0.0588], ["S", "4c", 0.1236, 0.25, 0.4531], ["S", "4c", 0.2633, 0.25, 0.6793], ["S", "4c", 0.3591, 0.25, 0.4366], ["S", "4c", 0.4914, 0.25, 0.7232]], "relaxed_in": "r²SCAN", "starting_structure": "a measured one from the Crystallography Open Database"}, "notes_on_the_results": {"notes": ["The share at long range is the inverse of the electronic permittivity, which by perturbation theory in r²SCAN is 14.8, the mean of the principal values 13.1, 14.9 and 16.5.", "The inverse range, μ = 1.40 Å⁻¹, is fitted to the screening, as calculated at 1698 wavevectors in the random-phase approximation on r²SCAN's bands.", "Band gap in DD-RSH-CAM, with spin–orbit coupling: 0.96 eV, indirect, from a point near k = (0, 0.16, 0.18) to a point near k = (0, 0, 0.1). At their nearest, the two edges' k-points lie 0.29 Å⁻¹ apart. The least direct gap is 1.01 eV, at Γ. Without the coupling the band gap is 0.97 eV. The change that the coupling makes was found on a coarser k-mesh. Here k is in the reciprocal axes of the conventional cell."]}, "run_times": {"this_calculation": ["r²SCAN DFPT permittivity and Born charges with their ground state (24 atoms, 96 k-points, 640-point k-mesh for the field's response in a reduced basis): 12 min on 16 vCPUs (AMD EPYC).", "RPA@r²SCAN dielectric matrix at one q-point with its ground state (24 atoms, 4 k-points, 1,685 empty bands, 150 eV screening cutoff): 2.3 min on 16 vCPUs (Intel Xeon).", "DD-RSH-CAM single point, 2 runs (24 atoms, 42 k-points): 1.7 to 4.5 min each on 32 vCPUs (AMD EPYC).", "DD-RSH-CAM single point, 2 runs (24 atoms, 15 k-points): 38 to 49 s each on 16 vCPUs (AMD EPYC).", "DD-RSH-CAM's screened stand-in single point with band energies (24 atoms, 42 k-points, bands at 9 k-points): 3.9 min on 32 vCPUs (Intel Xeon).", "DD-RSH-CAM's screened stand-in single point with band energies (24 atoms, 15 k-points, bands at 10 k-points): 2.6 min on 16 vCPUs (Intel Xeon).", "r²SCAN+SOC single point with band energies (24 atoms, 30 k-points, with a search for the band edges over many further k-points): 17 min on 16 vCPUs (AMD EPYC).", "DD-RSH-CAM+SOC single point (24 atoms, 15 k-points): 12 min on 32 vCPUs (AMD EPYC).", "DD-RSH-CAM's screened stand-in+SOC single point with band energies (24 atoms, 15 k-points, bands at 3 k-points): 11 min on 32 vCPUs (AMD EPYC).", "Together these used 27 vCPU-hours."]}}